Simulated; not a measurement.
{"formula": "Fe1.5Ni0.5MnAl", "space_group": "I4/mmm", "property": "random alloy", "of": {"alloy": "(Fe1-xNix)2MnAl", "x": 0.25}, "method": {"name": "r²SCAN on a special quasirandom cell of 64 atoms, at 0 K and without the entropy of mixing", "program": "Our DFT code, and icet 4.0 for the arrangement", "known_error": "We have no test on such alloys, and in our tests on eight alloys of two metals, the mixing energy missed the measured or fitted one by 17 meV per atom on average, and by 48 in Cu–Au."}, "notes": ["In our tests on metals, r²SCAN made strong magnets' moments 14% too large on average, and gave moments to many that have no magnetic order, which can also shift a mixing energy.", "The distances are means over each shared site's 12 nearest atoms.", "r²SCAN puts the magnetic metals Cr, Fe and Co too low in energy beside many of their compounds, so one that has been made can seem unstable, most of all where that element is among its competing phases. In our tests, the formation energies of CoSb, Co₂P, Zr₂Co, HfCo₂, FeGe, FeSi and Cr₃Si lay about 0.1 to 0.2 eV per atom above measured ones, but those of Pt's alloys with Cr or Fe (CrPt₃, FePt, FePt₃ and Fe₃Pt) lay about as far below."], "values": {"mixing_energy_meV_per_atom": 20.9, "interaction_parameter_eV_per_shared_site": 0.222, "formation_energy_eV_per_atom": -0.182, "net_spin_moment_μB_per_atom": 1.83, "mean_sizes_of_spin_moments_in_atomic_spheres_μB": {"Fe": 2.63, "Ni": 0.6, "Mn": 3.36, "Al": 0.11}, "density_g_per_cm3": 6.41, "volume_Å3_per_atom": 12.63, "volume_above_vegards_law_percent": 0.5, "mean_nearest_neighbour_distances_Å": {"Fe–Fe": 2.7, "Fe–Ni": 2.94, "Fe–Mn": 2.58, "Fe–Al": 2.58, "Ni–Ni": 2.83, "Ni–Mn": 2.52, "Ni–Al": 2.51}}, "structure": {"cell": {"a": 3.952, "c": 6.467}, "sites": [[{"Fe": 0.75, "Ni": 0.25}, "4d", 0, 0.5, 0.25], ["Mn", "2a", 0, 0, 0], ["Al", "2b", 0, 0, 0.5]], "relaxed_in": "r²SCAN", "starting_structure": "one between the relaxed Fe2MnAl and Ni2MnAl, both begun in the structure of Fe2MnAl, which is a calculated one from the Materials Project"}, "ground_state": {"method": "r²SCAN", "program": "our DFT code", "energy_above_hull_meV_per_atom": 88}, "repeats": [{"of": "a random alloy's supercell", "report": ["VASP and our DFT code each calculated the alloy's cell and its end members' again in r²SCAN, with the atoms held. The cell had fewer k-points than for its values, whose error the two codes share.", "VASP's mixing energy is 0.1 meV per atom higher, and its forces on the cell differ by up to 0.01 eV/Å.", "The cell's net moment is 117.5 μB in VASP, and 117.4 in our DFT code."], "run_times": {"this_calculation": ["Our DFT code, r²SCAN single point (64 atoms, 4×4×4 k-mesh, spin-polarised): 4.0 min on 16 vCPUs (AMD EPYC).", "Our DFT code, r²SCAN single point (8 atoms, 968 k-points, spin-polarised): 23 s on 4 vCPUs (AMD EPYC)."]}}], "notes_on_the_results": {"notes": ["Ni2MnAl keeps this space group, but differs much from Fe2MnAl in its atoms' places or its cell's shape, and the mixing energy and Vegard's law are taken from that form.", "Among measured and predicted phases the hull is of Fe5Al (C2/m), Mn3Al (I4/mmm), Mn2NiAl (P4/nmm) and NiAl (Pm-3m), and lies 67 meV per atom below those end members.", "The mixing energy takes the end members on the cell's own k-points, and would be 21.0 meV per atom with them on their usual meshes. In our tests on small cells of metals, the k-points left errors of up to 4 meV per atom in the mixing energy.", "The cell's spins were started in the ferromagnetic order that was found for Ni2MnAl. Another cell, which was started in Fe2MnAl's order, gave a mixing energy of 44.4 meV per atom, at x = 0.25. No other start was tried, so a lower state may exist, and a real alloy's spins may be disordered. The mixing energy is taken from each end member's own lowest state, which for Fe2MnAl is antiferromagnetic.", "The structure is the supercell's average, in Fe2MnAl's symmetry, and the atoms lie up to 0.40 Å from its sites. A learned potential took the relaxation's first steps, and DFT finished it.", "The formation energy is relative to ferromagnetic bcc Fe, ferromagnetic fcc Ni, antiferromagnetic δ-Mn (lower in r²SCAN than its usual form) and fcc Al."]}, "run_times": {"this_property": ["Our DFT code, r²SCAN single point, 24 runs: from 4 s (4 atoms, 1,024 k-points, light settings) to 20 s (8 atoms, 512 k-points, spin-polarised, light settings) on 4 vCPUs, summing to 3.2 min.", "Our DFT code, r²SCAN relaxation, 8 runs (spin-polarised): from 9 s (4 atoms, 9×9×9 k-mesh, 6 steps) to 51 s (4 atoms, 16×16×16 k-mesh, 5 steps) on 4 vCPUs, summing to 3.7 min.", "Our DFT code, r²SCAN single point, 3 runs (8 atoms, 512 k-points, spin-polarised, light settings): 19 to 65 s each on 4 vCPUs, summing to 1.8 min.", "Our DFT code, r²SCAN single point with band energies (8 atoms, 968 k-points, bands at 205 k-points, spin-polarised): 50 s on 4 vCPUs (AMD EPYC).", "The learned potential PET-OMat, first guess at the structure, which DFT may not use (8 atoms): 13 s on 4 vCPUs (AMD EPYC).", "Our DFT code, r²SCAN single point, 19 runs (spin-polarised): from 9 s (8 atoms, 100 k-points) to 41 s (16 atoms, 256 k-points, light settings) on 4 vCPUs (AMD EPYC), summing to 6.0 min.", "Our DFT code, r²SCAN single point, 11 runs (spin-polarised): from 10 s (16 atoms, 250 k-points, light settings) to 8.9 min (64 atoms, 5×5×5 k-mesh) on 16 vCPUs (AMD EPYC), summing to 18 min.", "Our DFT code, r²SCAN relaxation, 9 runs (spin-polarised): from 18 s (8 atoms, 968 k-points, 5 steps) to 9.6 min (64 atoms, 4×4×4 k-mesh, 5 steps) on 16 vCPUs (AMD EPYC), summing to 25 min.", "Our DFT code, r²SCAN relaxation, 2 runs (8 atoms, spin-polarised): 13 s (150 k-points, 5 steps) and 35 s (192 k-points, 10 steps) on 4 vCPUs (AMD EPYC).", "Our DFT code, r²SCAN single point with band energies (4 atoms, 17×17×17 k-mesh, bands at 424 k-points, spin-polarised): 11 s on 16 vCPUs (AMD EPYC).", "The learned potential PET-OMat, relaxations of the shaken end members, with the choice of their supercell (64 atoms): 30 s on 4 vCPUs (AMD EPYC).", "icet and the learned potential PET-OMat, search for a special quasirandom structure, and its relaxation to start DFT from (64 atoms): 84 s on 4 vCPUs (AMD EPYC).", "Our DFT code, r²SCAN relaxation, unconverged, 3 runs (64 atoms, 4×4×4 k-mesh, spin-polarised): from 9.3 min (6 steps) to 16 min (7 steps) on 16 vCPUs (AMD EPYC), summing to 37 min.", "Together these used 23 vCPU-hours.", "Its runs, timed or not, include those on its pure end members."]}}